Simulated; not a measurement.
{"material": "Zn(0001) on TiN(110) (rock salt structure)", "family": "metal films on conducting carbides and nitrides", "design": {"metal": "Zn(0001)", "substrate": "TiN(110)"}, "interface": "Zn(0001) on TiN(110) (rock salt structure)", "metal_structure": "hcp", "model": "A clean film on a clean face, at 0 K. It is strained to a common cell with at least six of its atoms to a layer, and never to a smaller one or a multiple of that, even where the two lattices match, so it usually meets the face at many different sites. The work of adhesion is the work to part them, or twice the metal's surface energy if that is less. The contact angle follows from it by the Young–Dupré equation.", "method": "r²SCAN+rVV10 with PAW at 450 eV, in the DFT code. The learned potential PET-MAD searched for the face's reconstruction and the film's placing, and DFT relaxed the lowest that it found, with the ceramic's lower half held and the film's outer layers rigid. There is no dipole correction. Each material's crystal and surface energy, and an insulator's band edges, were calculated once beforehand, and aren't among this design's timed runs.", "check_against_measurements": {"summary": "The work of adhesion was compared with published wetting, mostly read at second hand (Samsonov 1980, Xiao 1996, Nicholas 1998, Frage 2002, and others). Nearly all is of liquid drops, whose works were divided by 0.78, the median ratio of the liquids' measured tensions to the calculated surface energies. Only six pairs on these crystals were scored, too few for a verdict. Changes between Ag, Cu, Co and Ni on TiN were 0.89 J/m² off, against 1.68 for predicting none. The one change of substrate was 2.7 J/m² off, against a single doubtful angle for Co on ZrN, so the least change is supported only for a change of metal. On TiN and TiC, Ag, Cu, Co and Sn came out 0.5 to 1.2 J/m² too high. Pairs that reacted in the laboratory or were disputed were left out, though some are allowed here, such as Co on TiC. The angle was not scored, and the height is unchecked. Those six are all on the rock salt structure. Two that were found later, Cu on Mo₂C and Ag on Ti₂SnC, were missed by 0.1 and 0.2 J/m². The second was calculated to wet fully, so its value is just twice silver's surface energy. The other structures are unchecked, as are films of Sb, Bi and compounds.", "properties": {"work of adhesion": {"bar": "missed, with an error in a change of 1.30 J/m² where at most 0.45 was allowed, on 4 independent changes where 8 were needed", "least_change_taken_as_resolved": "1.5 J/m²"}}}, "known_limit": "The work to part is the strained film's, while the metal's surface energy is the unstrained one. The contact angle, the cap on the work of adhesion and any interface energy therefore mix the two, and may be biased where the strain changes the film's area by over 5%, as it does in this cell. The size of that bias wasn't calculated.", "work_of_adhesion_J_per_m2": 1.15, "work_to_part_J_per_m2": 2.22, "work_to_part_before_sides_relax_J_per_m2": 2.67, "work_to_part_by_PET_MAD_J_per_m2": 2.05, "contact_angle_degrees": 0, "metal_surface_energy_J_per_m2": 0.58, "ceramic_surface_energy_mean_of_both_faces_J_per_m2": 3.23, "first_layer_above_highest_ceramic_atom_angstrom": 2.24, "first_layer_to_nearest_ceramic_atom": {"Zn–Ti": {"least_angstrom": 2.8, "mean_angstrom": 2.9}, "Zn–N": {"least_angstrom": 2.0, "mean_angstrom": 2.81}}, "in_the_top_angstrom_of_a_cell_of_the_bare_face": "1 N and 1 Ti", "area_angstrom2": 75.7, "film_principal_strains": [-0.0216, -0.068], "angle_as_laid_between_film_shortest_in_plane_bond_and_face_shortest_repeat_degrees": 0.0, "k_mesh": [6, 2, 1], "structure_relaxed_by_PET_MAD": {"cell_angstrom": [[0.0, 4.225, 0.0], [-17.926, 0.0, 0.0], [0.0, 0.0, 28.281]], "elements": ["Ti", "Ti", "Ti", "Ti", "Ti", "Ti", "N", "N", "N", "N", "N", "N", "Ti", "Ti", "Ti", "Ti", "Ti", "Ti", "N", "N", "N", "N", "N", "N", "Ti", "Ti", "Ti", "Ti", "Ti", "Ti", "N", "N", "N", "N", "N", "N", "Ti", "Ti", "Ti", "Ti", "Ti", "Ti", "N", "N", "N", "N", "N", "N", "Ti", "Ti", "Ti", "Ti", "Ti", "Ti", "N", "N", "N", "N", "N", "N", "Ti", "Ti", "Ti", "Ti", "Ti", "Ti", "N", "N", "N", "N", "N", "N", "Zn", "Zn", "Zn", "Zn", "Zn", "Zn", "Zn", "Zn", "Zn", "Zn", "Zn", "Zn", "Zn", "Zn", "Zn", "Zn", "Zn", "Zn", "Zn", "Zn", "Zn", "Zn", "Zn", "Zn", "Zn", "Zn", "Zn", "Zn", "Zn", "Zn", "Zn", "Zn", "Zn", "Zn", "Zn", "Zn", "Zn", "Zn", "Zn", "Zn", "Zn", "Zn", "Zn", "Zn", "Zn", "Zn", "Zn", "Zn", "Zn", "Zn", "Zn", "Zn", "Zn", "Zn", "Zn", "Zn"], "positions_angstrom": [[-13.444, 2.112, 5.639], [-10.457, 2.112, 5.639], [-7.469, 2.112, 5.639], [-4.482, 2.112, 5.639], [-1.494, 2.112, 5.639], [-16.432, 2.112, 5.639], [-13.445, 0.001, 5.5], [-10.457, 0.001, 5.5], [-7.469, 0.001, 5.5], [-4.482, 0.001, 5.5], [-1.494, 0.001, 5.5], [-16.432, 0.001, 5.5], [-14.939, 4.225, 6.86], [-11.951, 4.225, 6.86], [-8.964, 4.225, 6.86], [-5.976, 4.225, 6.86], [-2.988, 4.225, 6.86], [-0.001, 4.225, 6.86], [-14.938, 2.112, 6.949], [-11.951, 2.112, 6.949], [-8.963, 2.112, 6.949], [-5.975, 2.112, 6.949], [-2.988, 2.112, 6.949], [-0.0, 2.112, 6.949], [-13.444, 2.113, 8.447], [-10.457, 2.113, 8.447], [-7.469, 2.113, 8.447], [-4.482, 2.113, 8.447], [-1.494, 2.113, 8.447], [-16.432, 2.113, 8.447], [-13.444, 0.0, 8.447], [-10.457, 0.0, 8.447], [-7.469, 0.0, 8.447], [-4.482, 0.0, 8.447], [-1.494, 0.0, 8.447], [-16.432, 0.0, 8.447], [-14.935, 0.001, 9.965], [-11.948, 0.001, 9.978], [-8.967, 0.001, 9.99], [-5.985, 0.001, 9.972], [-2.995, 0.001, 9.955], [-0.001, 0.001, 9.948], [-14.934, 2.113, 9.942], [-11.945, 2.113, 9.963], [-8.964, 2.113, 9.97], [-5.982, 2.113, 9.955], [-2.99, 2.113, 9.933], [0.001, 2.113, 9.928], [-13.472, 2.114, 11.486], [-10.464, 2.113, 11.503], [-7.46, 2.113, 11.504], [-4.466, 2.114, 11.476], [-1.493, 2.113, 11.46], [-16.447, 2.114, 11.467], [-13.453, 4.224, 11.477], [-10.456, 4.223, 11.493], [-7.47, 4.224, 11.494], [-4.476, 4.224, 11.465], [-1.495, 4.224, 11.449], [-16.435, 4.224, 11.458], [-14.957, 4.225, 12.879], [-11.964, 4.226, 12.886], [-8.964, 4.225, 12.937], [-5.962, 4.227, 12.878], [-2.976, 4.225, 12.859], [-17.933, 4.225, 12.844], [-14.97, 2.112, 12.851], [-11.972, 2.113, 12.889], [-8.961, 2.11, 12.919], [-5.947, 2.112, 12.871], [-2.966, 2.111, 12.837], [-0.009, 2.112, 12.83], [-1.415, 4.233, 15.349], [-0.078, 6.344, 14.84], [-4.068, 4.233, 15.471], [-2.727, 6.344, 14.843], [-6.643, 4.237, 15.581], [-5.297, 6.348, 14.812], [-9.09, 4.212, 15.825], [-7.817, 6.339, 14.692], [-11.526, 4.239, 15.644], [-10.342, 6.344, 14.611], [-14.052, 4.232, 15.546], [-12.851, 6.346, 14.762], [-16.666, 4.232, 15.39], [-15.382, 6.344, 14.842], [-2.634, 4.242, 18.008], [-1.374, 6.358, 17.223], [-5.188, 4.246, 18.046], [-3.942, 6.361, 17.321], [-7.722, 4.27, 18.078], [-6.527, 6.372, 17.315], [-10.373, 4.27, 18.094], [-9.046, 6.384, 17.919], [-12.914, 4.249, 18.069], [-11.575, 6.372, 17.339], [-15.478, 4.244, 18.025], [-14.162, 6.364, 17.371], [-0.097, 4.239, 17.997], [-16.732, 6.359, 17.252], [-1.374, 3.631, 20.411], [-0.094, 5.744, 20.411], [-3.935, 3.631, 20.411], [-2.655, 5.744, 20.411], [-6.496, 3.631, 20.411], [-5.216, 5.744, 20.411], [-9.057, 3.631, 20.411], [-7.776, 5.744, 20.411], [-11.618, 3.631, 20.411], [-10.337, 5.744, 20.411], [-14.178, 3.631, 20.411], [-12.898, 5.744, 20.411], [-16.739, 3.631, 20.411], [-15.459, 5.744, 20.411], [-2.655, 4.335, 22.781], [-1.374, 6.448, 22.781], [-5.216, 4.335, 22.781], [-3.935, 6.448, 22.781], [-7.776, 4.335, 22.781], [-6.496, 6.448, 22.781], [-10.337, 4.335, 22.781], [-9.057, 6.448, 22.781], [-12.898, 4.335, 22.781], [-11.618, 6.448, 22.781], [-15.459, 4.335, 22.781], [-14.178, 6.448, 22.781], [-0.094, 4.335, 22.781], [-16.739, 6.448, 22.781]]}, "structure_relaxed_by_DFT": {"cell_angstrom": [[0.0, 4.225, 0.0], [-17.926, 0.0, 0.0], [0.0, 0.0, 28.281]], "elements": ["Ti", "Ti", "Ti", "Ti", "Ti", "Ti", "N", "N", "N", "N", "N", "N", "Ti", "Ti", "Ti", "Ti", "Ti", "Ti", "N", "N", "N", "N", "N", "N", "Ti", "Ti", "Ti", "Ti", "Ti", "Ti", "N", "N", "N", "N", "N", "N", "Ti", "Ti", "Ti", "Ti", "Ti", "Ti", "N", "N", "N", "N", "N", "N", "Ti", "Ti", "Ti", "Ti", "Ti", "Ti", "N", "N", "N", "N", "N", "N", "Ti", "Ti", "Ti", "Ti", "Ti", "Ti", "N", "N", "N", "N", "N", "N", "Zn", "Zn", "Zn", "Zn", "Zn", "Zn", "Zn", "Zn", "Zn", "Zn", "Zn", "Zn", "Zn", "Zn", "Zn", "Zn", "Zn", "Zn", "Zn", "Zn", "Zn", "Zn", "Zn", "Zn", "Zn", "Zn", "Zn", "Zn", "Zn", "Zn", "Zn", "Zn", "Zn", "Zn", "Zn", "Zn", "Zn", "Zn", "Zn", "Zn", "Zn", "Zn", "Zn", "Zn", "Zn", "Zn", "Zn", "Zn", "Zn", "Zn", "Zn", "Zn", "Zn", "Zn", "Zn", "Zn"], "positions_angstrom": [[-13.444, 2.112, 5.639], [-10.457, 2.112, 5.639], [-7.469, 2.112, 5.639], [-4.482, 2.112, 5.639], [-1.494, 2.112, 5.639], [-16.432, 2.112, 5.639], [-13.445, 0.001, 5.5], [-10.457, 0.001, 5.5], [-7.469, 0.001, 5.5], [-4.482, 0.001, 5.5], [-1.494, 0.001, 5.5], [-16.432, 0.001, 5.5], [-14.939, 4.225, 6.86], [-11.951, 4.225, 6.86], [-8.964, 4.225, 6.86], [-5.976, 4.225, 6.86], [-2.988, 4.225, 6.86], [-0.001, 4.225, 6.86], [-14.938, 2.112, 6.949], [-11.951, 2.112, 6.949], [-8.963, 2.112, 6.949], [-5.975, 2.112, 6.949], [-2.988, 2.112, 6.949], [-0.0, 2.112, 6.949], [-13.444, 2.113, 8.447], [-10.457, 2.113, 8.447], [-7.469, 2.113, 8.447], [-4.482, 2.113, 8.447], [-1.494, 2.113, 8.447], [-16.432, 2.113, 8.447], [-13.444, 0.0, 8.447], [-10.457, 0.0, 8.447], [-7.469, 0.0, 8.447], [-4.482, 0.0, 8.447], [-1.494, 0.0, 8.447], [-16.432, 0.0, 8.447], [-14.935, -0.001, 9.972], [-11.947, -0.001, 9.996], [-8.964, -0.001, 10.008], [-5.979, -0.001, 9.983], [-2.989, -0.001, 9.963], [0.001, -0.001, 9.959], [-14.936, 2.111, 9.936], [-11.946, 2.111, 9.957], [-8.963, 2.111, 9.963], [-5.979, 2.111, 9.947], [-2.987, 2.111, 9.926], [0.0, 2.111, 9.922], [-13.464, 2.11, 11.475], [-10.46, 2.11, 11.497], [-7.455, 2.11, 11.493], [-4.462, 2.11, 11.459], [-1.489, 2.11, 11.445], [-16.446, 2.11, 11.451], [-13.454, 4.222, 11.477], [-10.456, 4.222, 11.506], [-7.463, 4.222, 11.496], [-4.47, 4.222, 11.459], [-1.49, 4.222, 11.439], [-16.439, 4.222, 11.447], [-14.965, 4.221, 12.85], [-11.97, 4.221, 12.883], [-8.952, 4.221, 12.912], [-5.946, 4.221, 12.863], [-2.966, 4.221, 12.835], [-17.933, 4.221, 12.829], [-14.973, 2.108, 12.827], [-11.974, 2.109, 12.89], [-8.951, 2.109, 12.919], [-5.935, 2.109, 12.849], [-2.962, 2.108, 12.814], [-0.008, 2.108, 12.81], [-1.417, 4.217, 15.355], [-0.08, 6.329, 14.81], [-4.065, 4.216, 15.432], [-2.737, 6.329, 14.809], [-6.619, 4.215, 15.582], [-5.335, 6.327, 14.799], [-9.093, 4.218, 15.763], [-7.872, 6.325, 14.802], [-11.548, 4.217, 15.659], [-10.329, 6.327, 14.694], [-14.064, 4.215, 15.514], [-12.823, 6.327, 14.797], [-16.667, 4.216, 15.381], [-15.373, 6.328, 14.81], [-2.64, 4.23, 17.965], [-1.381, 6.341, 17.218], [-5.184, 4.239, 18.01], [-3.935, 6.346, 17.297], [-7.737, 4.252, 18.073], [-6.492, 6.355, 17.362], [-10.375, 4.252, 18.079], [-9.06, 6.364, 17.62], [-12.939, 4.241, 18.042], [-11.634, 6.355, 17.382], [-15.501, 4.234, 17.985], [-14.197, 6.348, 17.367], [-0.11, 4.227, 17.953], [-16.75, 6.343, 17.244], [-1.377, 3.656, 20.338], [-0.096, 5.768, 20.338], [-3.938, 3.656, 20.338], [-2.657, 5.768, 20.338], [-6.499, 3.656, 20.338], [-5.218, 5.768, 20.338], [-9.059, 3.656, 20.338], [-7.779, 5.768, 20.338], [-11.62, 3.656, 20.338], [-10.34, 5.768, 20.338], [-14.181, 3.656, 20.338], [-12.901, 5.768, 20.338], [-16.742, 3.656, 20.338], [-15.462, 5.768, 20.338], [-2.657, 4.36, 22.708], [-1.377, 6.473, 22.708], [-5.218, 4.36, 22.708], [-3.938, 6.473, 22.708], [-7.779, 4.36, 22.708], [-6.498, 6.473, 22.708], [-10.34, 4.36, 22.708], [-9.059, 6.473, 22.708], [-12.901, 4.36, 22.708], [-11.62, 6.473, 22.708], [-15.461, 4.36, 22.708], [-14.181, 6.473, 22.708], [-0.096, 4.36, 22.708], [-16.742, 6.473, 22.708]]}, "work_of_adhesion_is_capped": "The calculated work to part is larger than the metal's own work of cohesion, so the work of adhesion is the latter. The work to part is the interface's, and a margin of under about 0.1 J/m² doesn't settle which would break first.", "run_times": ["search of a film's placings with PET-MAD (128 atoms): 150 s on 16 vCPUs (AMD EPYC).", "r²SCAN+rVV10 relaxation of a slab, 5 runs (56 to 128 atoms): 57 to 463 s each on 16 vCPUs (AMD EPYC, Intel Xeon)."]}